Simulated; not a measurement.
{"material": "amorphous Si₆₀Al₂₃Ca₁₇ oxynitride with 59% N", "nominal_atomic_percent": {"Al": 9.9, "Ca": 7.31, "N": 33.62, "O": 23.36, "Si": 25.81}, "how_its_cells_were_made": "The learned potential PET-MAD-S 1.6 cooled 6 melts of about 101 atoms (starting temperature 3600 to 4300 K) at 79 to 95 K/ps, with its pressure corrected to DFT's, to 45% of their starting temperature, and then to 300 K in a few ps. VASP, in r²SCAN+rVV10 without spin, then relaxed each glass's atoms and volume at 0 K. Springs kept the hot anions from pairing. So fast a quench leaves more disorder than a real glass has, and the composition may really crystallise or unmix.", "cell": "Number 5 of 6. One cell's values scatter about the glass's.", "atoms_in_the_cell": {"Al": 10, "Ca": 7, "N": 34, "O": 23, "Si": 26}, "structure": {"method": "A learned potential's quench, last relaxed in r²SCAN+rVV10 by our DFT code.", "cubic_cell_side_angstrom": 10.462, "positions_angstrom": {"Al": [[7.14, 1.18, 3.08], [4.61, 0.36, 3.14], [10.41, 7.86, 9.51], [3.37, 1.31, 6.44], [0.82, 3.24, 6.86], [3.36, 4.09, 0.57], [6.2, 6.23, 2.24], [4.18, 6.58, 7.15], [6.62, 2.05, 8.39], [9.76, 5.3, 1.28]], "Ca": [[4.03, 3.74, 7.92], [2.37, 8.62, 3.93], [4.08, 3.44, 3.56], [3.19, 8.04, 10.41], [9.85, 1.63, 1.0], [8.85, 6.5, 4.16], [5.62, 9.64, 7.79]], "N": [[2.88, 4.84, 9.57], [10.16, 8.2, 3.03], [6.13, 6.25, 0.28], [4.86, 4.82, 5.39], [0.3, 4.47, 8.22], [6.85, 7.87, 3.31], [2.16, 2.08, 7.64], [7.71, 1.26, 5.02], [8.53, 10.34, 2.83], [8.14, 5.41, 8.91], [6.07, 10.31, 1.98], [6.07, 3.55, 9.57], [7.89, 0.44, 7.57], [2.89, 0.77, 2.55], [4.32, 2.58, 1.0], [9.78, 2.25, 6.47], [0.64, 2.41, 2.94], [0.91, 4.15, 5.25], [6.31, 1.05, 9.96], [5.19, 1.69, 6.98], [5.56, 5.53, 7.87], [0.35, 5.23, 2.77], [8.82, 3.68, 3.99], [7.34, 2.55, 1.73], [9.33, 9.28, 5.46], [3.81, 10.36, 0.17], [2.52, 6.19, 4.31], [5.48, 1.71, 4.01], [7.65, 6.21, 6.2], [9.55, 7.76, 7.87], [2.47, 5.7, 7.03], [4.77, 7.42, 5.58], [7.05, 3.42, 6.16], [1.97, 7.38, 1.81]], "O": [[6.17, 4.57, 3.01], [1.8, 1.63, 0.01], [0.36, 9.09, 0.31], [3.68, 8.07, 8.08], [9.71, 3.92, 0.2], [2.86, 4.69, 2.08], [3.54, 10.05, 6.57], [6.61, 9.39, 5.69], [4.54, 9.34, 3.99], [2.62, 1.76, 4.91], [1.39, 8.71, 6.49], [8.17, 5.37, 2.04], [5.56, 8.82, 10.1], [0.79, 10.43, 4.03], [0.19, 6.76, 5.6], [7.13, 7.77, 8.61], [1.42, 7.03, 9.13], [7.77, 8.45, 0.81], [10.37, 1.05, 8.92], [4.62, 6.53, 2.99], [8.5, 2.72, 8.74], [1.94, 9.98, 8.69], [10.0, 6.85, 0.53]], "Si": [[1.68, 1.31, 3.63], [6.76, 7.73, 10.2], [4.26, 6.17, 4.53], [0.4, 7.98, 1.54], [2.6, 9.13, 7.48], [6.42, 5.18, 9.35], [1.7, 5.49, 8.59], [7.39, 9.15, 2.27], [8.51, 2.78, 5.45], [6.35, 5.07, 6.31], [1.51, 5.69, 5.61], [1.94, 5.91, 2.67], [7.99, 10.28, 5.96], [9.8, 9.63, 3.78], [9.19, 1.47, 7.86], [7.62, 3.94, 2.7], [5.74, 8.42, 4.62], [0.16, 3.81, 3.73], [9.33, 4.2, 9.08], [1.56, 1.11, 8.9], [10.29, 8.16, 6.42], [3.17, 1.21, 0.92], [6.03, 2.49, 0.46], [5.45, 10.32, 0.34], [6.11, 2.03, 5.56], [8.15, 6.73, 7.73]]}}, "density": {"method": "The volume that VASP's r²SCAN+rVV10 gave after the learned potential's quench.", "known_error": "It was 4% from the measured density (root mean square) in 45 oxide glasses and dense films.", "g_per_cm3": 3.08}, "thermal_conductivity": {"method": "Calculated by the harmonic theory of Allen and Feldman, in r²SCAN+rVV10 without spin, by our plane-wave PAW DFT code. That relaxed the cell's atoms again at its volume, to 0.003 eV/Å, and found its force constants by perturbation theory, at 500 eV and Γ. They were interpolated to 4×4×4 wavevectors, with the long-ranged forces of the Born charges. A mode's diffusivity sums its couplings to the others by the heat flux, and we gave that sum's delta function a Gaussian's standard deviation of 1.6 meV, which is four spacings of the lower half of the modes. The modes have Bose–Einstein statistics, and the structure is frozen at every temperature. Anharmonicity, the long free paths of sound waves, any electrons' heat and a film's interfaces are left out.", "known_error": "It usually reads low, and it failed its check on films. For about 55 bulk oxide glasses at room temperature, it gave a median 0.8 of the measured value, and 0.65 to 1.1 for eight in ten. About a quarter of those were measured as diffusivities, which we multiplied by our own heat capacities. For 19 oxide and nitride films the median was 0.8 too, but that range was 0.5 to 1.6, and it predicted the changes between one laboratory's films no better than assuming none. In–Zn and In–Ga–Zn oxides read 0.45 to 0.75, and no oxide of Hf or Zr could be checked. Other temperatures are nearly unchecked, and the cold values can be much lower still, as Si₃N₄'s was at 100 K.", "cautions": ["Some of these results are doubtful; see the notes after them."], "at_300_k_w_per_m_k": 1.24, "along_x_y_and_z_at_300_k_w_per_m_k": [1.27, 1.16, 1.29], "by_temperature_w_per_m_k": {"100 K": 0.496, "150 K": 0.775, "200 K": 0.98, "250 K": 1.13, "300 K": 1.24, "400 K": 1.39, "500 K": 1.47, "600 K": 1.53}, "notes_on_the_results": {"cautions": ["In this cell, halving or doubling the Gaussian changes the value at 100 K by 11%."]}}, "dielectric_response": {"method": "Perturbation theory in r²SCAN+rVV10 by our DFT code, on a shifted 2×2×2 mesh, with the ions' part from the harmonic modes at Γ. One soft mode can dominate that part in a cell.", "known_error": "These weren't themselves checked against measurements. In 356 oxide cells both constants were a median 2% above those of a method in VASP, whose static constant erred by about 25% against measured oxides. That one was 1.6 to 1.8 times too high for five of nine films with much La or Zr, and only 0.4 to 0.6 of the four highest measured constants, those of Nb₂O₅, SrTa₂O₆, LaLuO₃ and a bismuth borate.", "electronic_dielectric_constant": 3.62, "static_dielectric_constant": 9.93, "mean_born_charges_e": {"Al": 2.76, "Ca": 2.46, "N": -2.38, "O": -2.01, "Si": 3.16}}, "run_times": ["r²SCAN+rVV10 relaxation, perturbation theory with a field and Allen–Feldman sums in our DFT code (100 atoms): 341 s on 16 vCPUs (AMD EPYC)."]}